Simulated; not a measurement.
{"formula": "SrPtSb", "space_group": "I4_1md", "property": "orbital make-up of the electronic states", "method": {"name": "r²SCAN+rVV10, with Löwdin's projections of the states", "program": "our DFT code", "known_error": "In our tests on 61 crystals, our DFT code and VASP agreed within 0.05 eV on a centre and 1 point on a share nine times in ten, but another choice of orbitals often changes a share by 10 to 60% of itself, and typically moves a centre by 0.1 eV, or by 0.3 for an early metal's d and 0.7 for a metal's p."}, "notes": ["Our DFT code projects the states on free atoms' orbitals, made orthogonal by Löwdin's method, and our own script averages over energy, so counts and shares are approximate.", "A shell's centre is the mean energy of the middle 80% of its filled states, over all its element's atoms, and its marks are the means around their 10% and 90% points. Its count includes its share of the bonds, so a formally empty shell has one too.", "Energies are from the Fermi level, and states are counted down to −12 eV, or −17 for Sb 5s and Sb 5p. A shell may have gaps between its marks, so its centre is a mean and needn't be a level. Weight in a distant band can pull a mark far out, and the centre too.", "Densities of states are of both spins, and are converged to about 5%, except beside narrow peaks and in dips. Those at the Fermi level are averaged over about 0.1 eV, so beside a steep edge they take in its tail.", "The rest of the states lies in shells that aren't named, such as most elements' outer s, or in no orbital, as between the atoms. Most metals' empty p shells aren't projected on, so their neighbours' counts and shares take in part of that weight.", "The empty d shell of Sr is projected on for the shares, and not for the counts.", "The d shell of Sr is wide enough to take in part of the neighbours' states, so its weight at the Fermi level can be too high.", "These states are calculated without spin–orbit coupling, which would split Pt 5d and Sb 5p."], "structure": {"cell": {"a": 4.476, "c": 15.806}, "sites": [["Sr", "4a", 0, 0, 0], ["Pt", "4a", 0, 0, 0.4184], ["Sb", "4a", 0, 0, 0.5832]], "relaxed_in": "r²SCAN+rVV10", "starting_structure": "a calculated one from the Alexandria database"}, "values": {"filled_shells": {"Pt 5d": {"electrons_per_atom": 9.3, "centre_eV": -3.03, "lower_mark_eV": -4.5, "upper_mark_eV": -1.6}, "Sb 5s": {"electrons_per_atom": 1.7, "centre_eV": -9.7, "lower_mark_eV": -10.4, "upper_mark_eV": -4.8}, "Sb 5p": {"electrons_per_atom": 4.0, "centre_eV": -2.91, "lower_mark_eV": -5.2, "upper_mark_eV": -0.5}}, "states_at_the_fermi_level_per_eV_per_atom": 0.35, "mean_states_per_eV_per_atom_in_ranges_from_the_fermi_level": {"−1.5 to 0 eV": 0.59, "−0.3 to 0 eV": 0.41, "0 to 0.3 eV": 0.33, "0 to 1.5 eV": 0.34}, "shares_at_the_fermi_level_percent": {"Sb 5p": 44, "Pt 5d": 27, "Sr 4d": 19, "Sb 5s": 2, "the rest": 8}, "states_at_the_fermi_level_per_eV_per_atom_of_its_element": {"Sr 4d": 0.2, "Pt 5d": 0.28, "Sb 5s": 0.019, "Sb 5p": 0.46}}, "ground_state": {"method": "r²SCAN+rVV10", "program": "our DFT code", "energy_above_hull_meV_per_atom": 0, "magnetic_order": "none"}, "notes_on_the_results": {"notes": ["Within 1.5 eV of the Fermi level the density of states, per eV and atom and averaged over about 0.1 eV, is highest (0.79) at −0.75 eV. It stays above half of that from −1.83 to −0.12 eV, which reaches beyond those 1.5 eV. Within 1.5 eV of the Fermi level it is lowest (0.30) at +0.50 eV."]}, "run_times": {"this_property": ["Our DFT code, r²SCAN+rVV10 single point with density of states, 2 runs (6 atoms, 8×8×8 k-mesh, 15×15×15 k-mesh for the density of states): 26 to 30 s each on 16 vCPUs (AMD EPYC).", "Of these, the runs added for the analysis of the shells (methods run: r²SCAN+rVV10) used 8.0 vCPU-minutes.", "Of these, the runs added for the analysis of the Fermi level (methods run: r²SCAN+rVV10) used 6.9 vCPU-minutes.", "A calculation may also rest on runs that weren't added for it."]}}